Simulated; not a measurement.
{"title": "Dissociative adsorption, on bare Mo(110): SiH₂Cl₂ dissociates at its bond to Cl", "sort": "dissociative adsorption", "process": "Steps of this sort occur in chemical vapour and atomic layer deposition. These molecules and this surface are one of many combinations that were calculated for comparison, and need not be a working process.", "equation": "SiH₂Cl₂ → SiH₂Cl* + Cl*", "notation": "A star marks what is bound to the surface.", "surface": "bare Mo(110)", "molecules": ["SiH₂Cl₂, dichlorosilane (DCS)"], "series": [{"series": "on several surfaces: SiH₂Cl₂ dissociates at its bond to Cl", "what_changes": "the surface", "here": "bare Mo(110)"}, {"series": "on bare Mo(110): a precursor of Si dissociates at its bond to Cl", "what_changes": "the rest of the precursor", "here": "SiH₂Cl₂"}, {"series": "on bare Mo(110): SiH₂Cl₂ loses one Cl after another, the first as it arrives from the gas", "what_changes": "the number of ligands already lost", "here": 0}], "method": {"slab": "The slab was cut from the bulk crystal, with 4 atomic layers. The lowest 2 are held at the bulk's places. The cell has r²SCAN+rVV10's own lattice constants. For this record DFT relaxed all but the 32 held atoms of the slab's 64 (Mo₆₄), in a periodic cell of 10.89 by 10.89 Å at 109° (1.12 nm²) that is 25 Å high.", "dft": "Plane-wave PAW DFT in our DFT code, with a cutoff of 510 eV (around which the plane waves fade out), a 3×3 mesh of k-points centred on Γ, Gaussian smearing of 0.2 eV and a dipole correction. Each gas is one molecule in a box, at the same cutoff. Structures were converged on r²SCAN+rVV10's own forces, to 0.03 eV/Å unless a doubt says otherwise, by our optimiser, in which a learned potential only chooses the next point. Each energy is then a single point with a search for lower electronic states, magnetic ones included. The values in rev-vdW-DF2 and RPBE are such single points on r²SCAN+rVV10's structures, and not those methods' own minima or saddles. RPBE has no dispersion term, so can put a state that dispersion binds, as it does a large adsorbed molecule, far too high.", "search": "Paths were searched with the potential PET-MAD (PET-MAD-S 1.6, learned from r²SCAN without spin), with D3(BJ) added. From 6 choices of reacting atoms it relaxed 160 poses with the bonds half made, tried to climb from 32 of them to saddles, and drove the bonds from 20 other starts, and found 15 paths, repeats included. The choices were of these sorts: over one Mo atom; with the molecule's Si brought to a Mo atom bonded to ten Mo, and its Cl to a Mo atom bonded to ten Mo; with only the ligand brought to a Mo atom bonded to ten Mo. A second learned potential made 154 further searches for saddles and relaxed 200 poses of the adsorbed gas. The path that is given began as the second potential's proposal. 4 of the lowest paths were then tried in DFT. The record gives one that runs downhill from the gas if there is one, and otherwise the lowest, preferring those without side reactions. Each saddle has a negative curvature in DFT, and was followed down on both sides. A lower path, or another reaction altogether, may exist. Any barrier between the gas and the path's start wasn't searched for in DFT.", "zero_point_terms": "They are harmonic, from the vibrations of 7 atoms at and around the reacting bonds, with all the others held. Each is for r²SCAN+rVV10's own states, and needn't suit a method whose value is between others.", "warnings": "The optimiser's points go through the program's interface for dynamics, which can warn of a trajectory's energy whenever the search jumps to an unrelated structure. A real change of electronic state at a given structure shows against its single point, and is then listed as a doubt."}, "known_errors": ["This sort of step missed our check against measurements. Against 10 barriers from the gas to the dissociation of H₂, CH₄ and NH₃ on elemental metals, derived from experiments, r²SCAN+rVV10 was off by 0.34 eV on average (55% of their mean size), and too low in 9. Of 24 differences over 0.3 eV between those cases, r²SCAN+rVV10 had the right sign in 24, and was off by 0.26 eV (35%) on average. Most of the references are for a rigid face, where ours relaxes. That of H₂ on Ru is on the way in from the gas, where ours is a later saddle. No precursor was checked.", "In 97 random steps of this kind, searched with one potential, a second search with twice the tries found a path more than 0.1 eV lower, or one with no barrier, in 16, where barriers averaged 0.9 eV. Three slower ones hadn't ended, and neither search can find a mechanism that wasn't among its routes.", "On our structures, mostly of non-metals, VASP's single points repeated 133 of r²SCAN+rVV10's barriers to 0.008 eV on average (1% of their mean size), and 159 reaction energies to 0.012 eV (1%). A finer k-mesh moved such values by under 0.01 eV on average (under 1%), and by 0.17 eV at most.", "Energies are electronic ones, extrapolated to no smearing, with no zero-point, thermal or entropy terms and no spin–orbit coupling. They hold for this slab and coverage, and the slab's size wasn't varied for this case."], "doubts": ["Some of these results are doubtful; see the notes after them."], "reacting_bonds": {"site_and_mechanism": "with the molecule's Si brought to a Mo atom bonded to ten Mo, and its Cl to a Mo atom bonded to ten Mo", "bonds_to_break": ["Si65–Cl69"], "pairs_that_the_search_drew_together": ["Si65–Mo52", "Cl69–Mo64"]}, "outcome": "One saddle was found on the path.", "values": [{"quantity": "barrier", "definition": "The energy of the saddle less that of the path's start.", "eV": {"r²SCAN+rVV10": 0.01, "rev-vdW-DF2": 0.01, "RPBE": 0.02}, "agreement": "The slab's 2 methods with dispersion span 0.00 eV.", "zero_point_term_to_add_eV": {"r²SCAN+rVV10": -0.02}}, {"quantity": "saddle's energy from the gas", "definition": "The energy of the saddle less that of the reactants apart. It's negative where the saddle lies below the gas's level.", "eV": {"r²SCAN+rVV10": -2.86, "rev-vdW-DF2": -2.56, "RPBE": -1.62}, "agreement": "The slab's 2 methods with dispersion agree on the sign, and span 0.30 eV, or 10% of r²SCAN+rVV10's value. RPBE, without dispersion, has the same sign as r²SCAN+rVV10.", "zero_point_term_to_add_eV": {"r²SCAN+rVV10": -0.07}}, {"quantity": "reverse barrier", "definition": "The energy of the saddle less that of the path's end.", "eV": {"r²SCAN+rVV10": 1.04, "rev-vdW-DF2": 0.95, "RPBE": 0.88}, "agreement": "The slab's 2 methods with dispersion span 0.09 eV, or 9% of r²SCAN+rVV10's value.", "zero_point_term_to_add_eV": {"r²SCAN+rVV10": 0.01}}, {"quantity": "adsorption energy", "definition": "The energy of the path's start less that of the reactants apart. It's negative where the gas binds, before it reacts. Only places near the reacting sites were searched.", "eV": {"r²SCAN+rVV10": -2.87, "rev-vdW-DF2": -2.57, "RPBE": -1.64}, "agreement": "The slab's 2 methods with dispersion agree on the sign, and span 0.30 eV, or 10% of r²SCAN+rVV10's value. RPBE, without dispersion, has the same sign as r²SCAN+rVV10.", "zero_point_term_to_add_eV": {"r²SCAN+rVV10": -0.05}}, {"quantity": "reaction energy", "definition": "The energy of the path's end less that of the reactants apart. It's negative where the step releases energy. The product is the minimum in which this path ends, and may not be the lowest.", "eV": {"r²SCAN+rVV10": -3.9, "rev-vdW-DF2": -3.51, "RPBE": -2.5}, "agreement": "The slab's 2 methods with dispersion agree on the sign, and span 0.39 eV, or 10% of r²SCAN+rVV10's value. RPBE, without dispersion, has the same sign as r²SCAN+rVV10.", "zero_point_term_to_add_eV": {"r²SCAN+rVV10": -0.08}}], "rate_constants": {"about": "log₁₀ of rates in s⁻¹ over one saddle at one site, by harmonic transition-state theory. Each takes its method's energies, and r²SCAN+rVV10's quantum vibrations of the atoms that the zero-point terms cover, with those under 50 cm⁻¹ raised to that. The spread is that of the methods with dispersion. It isn't the whole error, since tunnelling, other paths, anharmonic motion and the other atoms' entropy are left out. None is given where a barrier is too low for the theory, or from a molecule that the method binds by under 3kT. They haven't been checked against measurements, and aren't rates of growth or etching.", "tables": [{"of": "Backwards from the path's end over the saddle.", "rates": [{"celsius": 100, "log10_per_second": {"r²SCAN+rVV10": -1.7, "rev-vdW-DF2": -0.5, "RPBE": 0.5}, "spread_in_decades": 1.2}, {"celsius": 200, "log10_per_second": {"r²SCAN+rVV10": 1.3, "rev-vdW-DF2": 2.3, "RPBE": 3.1}, "spread_in_decades": 1.0}, {"celsius": 300, "log10_per_second": {"r²SCAN+rVV10": 3.3, "rev-vdW-DF2": 4.1, "RPBE": 4.7}, "spread_in_decades": 0.8}, {"celsius": 400, "log10_per_second": {"r²SCAN+rVV10": 4.7, "rev-vdW-DF2": 5.3, "RPBE": 5.9}, "spread_in_decades": 0.6}]}]}, "notes": ["A separate search over sites and conformers found no product of this equation alone that lies more than 0.05 eV below this path's.", "In the potential, 15 of the 15 paths that were found reached the product with no saddle."], "states": {"about": "All of these are r²SCAN+rVV10's, unless a key names another method. An atom's number is its place in the cell, and a bonded neighbour is any atom within about 1.3 times the sum of the covalent radii, which at a saddle can be a mere contact. Energies count from the surface before the step, with any arriving gas far away. An imaginary wavenumber is from DFT's curvature along a direction that the optimiser's model gave, so its size is a lower limit. Stiff vibrations are the harmonic ones above 1300 cm⁻¹, of the atoms around the reacting bonds alone. Where a molecule has no bound empty level, its LUMO is a state of its box. A d band's centre is taken from 10 eV below the Fermi level to 5 eV above. The dipole is the whole cell's, and is positive where its positive end is on top.", "in_order": [{"state": "the surface before the step", "is": "a minimum", "bonded_neighbours_Å": {"Mo52": "10 Mo at 2.65 to 3.14", "Mo64": "10 Mo at 2.65 to 3.15"}, "bader_charges_e": {"Mo52": -0.07, "Mo64": -0.07}, "work_function_eV": 4.74, "d_band_centres_from_the_fermi_level_eV": {"Mo52": -0.34, "Mo64": -0.34}, "dipole_e_Å": 0.08}, {"state": "the arriving gas", "is": "a molecule of SiH₂Cl₂", "lengths_Å": {"Si65–Cl69": 2.04}, "stiff_vibrations_per_cm": [2266, 2280], "bonded_neighbours_Å": {"Si65": "H67 1.47, H66 1.47, Cl68 2.04, Cl69 2.04", "Cl69": "Si65 2.04"}, "bader_charges_e": {"Si65": 2.91, "Cl69": -0.78}, "homo_lumo_gap_eV": {"r²SCAN+rVV10": 7.38}}, {"state": "the path's start", "is": "a minimum", "energy_eV": -2.87, "lengths_Å": {"Si65–Cl69": 2.26, "Si65–Mo52": 2.49, "Cl69–Mo64": 2.59}, "stiff_vibrations_per_cm": [1580, 1587], "bonded_neighbours_Å": {"Mo52": "H67 1.82, Si65 2.49, 10 Mo at 2.71 to 3.17", "Mo64": "Cl69 2.59, 10 Mo at 2.69 to 3.19", "Si65": "H66 1.72, H67 1.72, Cl68 2.06, Cl69 2.26, Mo52 2.49, Mo63 2.49, Mo51 3.08", "Cl69": "Si65 2.26, Mo64 2.59"}, "bader_charges_e": {"Mo52": 0.15, "Mo64": 0.23, "Si65": 1.69, "Cl69": -0.72, "sum over the atoms from the gas": -0.89}, "work_function_eV": 4.93, "dipole_e_Å": -0.06, "other_bonds_since_the_reactants": "Mo51–Si65, Mo52–H67, Mo63–Si65 and Mo63–H66 formed"}, {"state": "the saddle", "is": "a saddle", "energy_eV": -2.86, "lengths_Å": {"Si65–Cl69": 2.48, "Si65–Mo52": 2.47, "Cl69–Mo64": 2.5}, "imaginary_wavenumber_per_cm": 118, "stiff_vibrations_per_cm": [1581, 1589], "bonded_neighbours_Å": {"Mo52": "H67 1.82, Si65 2.47, 10 Mo at 2.71 to 3.19", "Mo64": "Cl69 2.50, 10 Mo at 2.69 to 3.17", "Si65": "H66 1.73, H67 1.73, Cl68 2.05, Cl69 2.48, Mo52 2.47, Mo63 2.47, Mo51 3.02", "Cl69": "Si65 2.48, Mo64 2.50"}, "bader_charges_e": {"Mo52": 0.15, "Mo64": 0.27, "Si65": 1.5, "Cl69": -0.66, "sum over the atoms from the gas": -0.99}, "work_function_eV": 4.94, "dipole_e_Å": -0.07, "other_bonds_since_the_reactants": "Mo51–Si65, Mo52–H67, Mo63–Si65 and Mo63–H66 formed"}, {"state": "the path's end", "is": "a minimum", "energy_eV": -3.9, "lengths_Å": {"Si65–Cl69": 4.26, "Si65–Mo52": 2.5, "Cl69–Mo64": 2.51}, "stiff_vibrations_per_cm": [1517, 1531], "bonded_neighbours_Å": {"Mo52": "H67 1.85, Si65 2.50, 10 Mo at 2.70 to 3.18", "Mo64": "Cl69 2.51, 10 Mo at 2.64 to 3.16", "Si65": "H66 1.72, H67 1.72, Cl68 2.06, Mo63 2.50, Mo52 2.50, Mo51 2.56", "Cl69": "Mo64 2.51, Mo61 2.57, Mo60 2.57"}, "bader_charges_e": {"Mo52": 0.14, "Mo64": 0.27, "Si65": 1.26, "Cl69": -0.64, "sum over the atoms from the gas": -1.29}, "work_function_eV": 4.8, "dipole_e_Å": 0.01, "other_bonds_since_the_reactants": "Mo51–Si65, Mo52–H67, Mo60–Cl69, Mo61–Cl69, Mo63–Si65 and Mo63–H66 formed"}]}, "structures": {"about": "Positions in Å of the reacting groups and the atoms that hold them, with the vacuum along +z. The slab is periodic in its plane, so two bonded atoms may be printed a cell apart. The minima and saddles are r²SCAN+rVV10's.", "the path's start": "Mo51 5.47 -0.02 12.62; Mo52 4.56 2.57 12.63; Mo60 -0.94 2.57 12.58; Mo61 0.90 5.16 12.58; Mo63 2.73 -0.02 12.63; Mo64 1.76 2.61 12.65; Si65 3.51 1.37 14.55; H66 2.44 0.03 14.43; H67 4.41 2.83 14.43; Cl68 4.31 0.80 16.36; Cl69 1.75 2.61 15.24", "the saddle": "Mo51 5.45 0.00 12.63; Mo52 4.56 2.58 12.64; Mo60 -0.93 2.57 12.59; Mo61 0.90 5.16 12.59; Mo63 2.72 -0.02 12.64; Mo64 1.78 2.59 12.63; Si65 3.53 1.36 14.52; H66 2.37 0.08 14.42; H67 4.35 2.87 14.42; Cl68 4.09 0.96 16.45; Cl69 1.56 2.74 15.12", "the path's end": "Mo51 5.48 -0.02 12.66; Mo52 4.54 2.59 12.63; Mo60 -0.92 2.57 12.62; Mo61 0.90 5.15 12.62; Mo63 2.70 -0.01 12.63; Mo64 1.84 2.55 12.60; Si65 4.02 1.01 14.50; H66 2.40 0.43 14.40; H67 4.03 2.73 14.40; Cl68 4.07 0.97 16.55; Cl69 0.53 3.47 14.54"}, "notes_on_the_results": {"doubts": ["Another proposed path, which might be lower, came to nothing in DFT. It reacted in another way first."]}, "run_times": ["search for the step's paths with the learned potential PET-MAD and D3(BJ) (69 atoms): 1,255 s on 16 vCPUs (Intel Xeon).", "first guesses at the step's saddles with the learned potential PET-MAD and D3(BJ) (69 atoms): 284 s on 16 vCPUs (AMD EPYC).", "searches for saddles and their ends with a learned potential, and not DFT, 3 runs (69 atoms): 17 to 55 s each on one shared H100.", "turning groups about their bonds, with no energies: 2 s on 4 vCPUs (AMD EPYC).", "relaxations with a learned potential, and not DFT, 2 runs (69 atoms): 30 to 36 s each on one shared H100.", "checks of the proposed structures with the learned potential PET-MAD and D3(BJ) (69 atoms): 87 s on 8 vCPUs (Intel Xeon).", "r²SCAN+rVV10 relaxation in our DFT code, with the learned potential PET-MAD choosing the steps, 6 runs (64 to 69 atoms): 136 to 218 s each on 16 vCPUs (AMD EPYC).", "r²SCAN+rVV10 single point in our DFT code, with a search for lower electronic states, 9 runs (64 to 69 atoms): 469 to 893 s each on 16 vCPUs (AMD EPYC, Intel Xeon).", "r²SCAN+rVV10 relaxation of a molecule in our DFT code, with the learned potential PET-MAD choosing the steps (5 atoms): 16 s on 8 vCPUs (AMD EPYC).", "r²SCAN+rVV10 single point of a molecule in our DFT code, with a search for lower electronic states (5 atoms): 19 s on 8 vCPUs (AMD EPYC).", "r²SCAN+rVV10 search for saddles and their ends in our DFT code, with the learned potential PET-MAD choosing the steps (69 atoms): 2,699 s on 16 vCPUs (AMD EPYC).", "search for the lowest product with the learned potential PET-MAD and D3(BJ) (69 atoms): 259 s on 16 vCPUs (AMD EPYC).", "rev-vdW-DF2 single point of a molecule in our DFT code, with a search for lower electronic states (5 atoms): 14 s on 8 vCPUs (AMD EPYC).", "RPBE single point of a molecule in our DFT code, with a search for lower electronic states (5 atoms): 9 s on 8 vCPUs (AMD EPYC).", "rev-vdW-DF2 single point in our DFT code, with a search for lower electronic states (64 atoms): 246 s on 16 vCPUs (AMD EPYC).", "RPBE single point in our DFT code, with a search for lower electronic states (64 atoms): 235 s on 16 vCPUs (AMD EPYC).", "rev-vdW-DF2 single points on 3 structures in our DFT code, with a search for lower electronic states (69 atoms): 1,037 s on 16 vCPUs (AMD EPYC).", "RPBE single points on 3 structures in our DFT code, with a search for lower electronic states (69 atoms): 951 s on 16 vCPUs (AMD EPYC).", "r²SCAN+rVV10 force constants by finite differences in our DFT code, 4 runs (64 to 69 atoms): 388 to 1,452 s each on 16 vCPUs (AMD EPYC).", "r²SCAN+rVV10 force constants by finite differences in our DFT code (5 atoms): 112 s on 8 vCPUs (AMD EPYC)."]}